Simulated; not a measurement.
{"material": "amorphous Si₅₉Ta₂₃Sc₁₈ oxynitride with 25% N", "family": "silicate, aluminate and oxynitride glasses", "design": {"Al": 0, "Mg": 0, "Sr": 0, "La": 0, "Y": 0, "Sc": 18, "Ta": 23, "Ti": 0, "nitrogen": 25}, "nominal_atomic_percent": {"Si": 21.07, "Ta": 8.21, "Sc": 6.43, "O": 48.21, "N": 16.07}, "method": "A learned potential (a NEP fitted to r²SCAN) cooled 16 melts of about 401 atoms from 3878 K at 7 K/ps in LAMMPS. Anions were kept from pairing in the melts, and any percentage of N in the name is of the anions. The densities and neighbours are the potential's, at 300 K, over the 16 that stayed amorphous. The mean coordination counts the anions around a cation, which lie within 2.75 Å of Sc, 2.1 Å of Si and 2.6 Å of Ta, or 0.1 Å more for nitrogen. The neighbours are counted in the same way. The rest are means over small cells, which the potential quenched faster. r²SCAN in the DFT code relaxed the atoms without spin, in a cell whose volume the potential had set, and HSE06 was run on the result. A gap lies between a cell's highest filled and lowest empty levels at Γ, so tail and defect states count. The formation energy is from the elements' crystals and O₂ and N₂ molecules, with no correction. The quench is many orders of magnitude faster than any real melt's, and the glass has no hydrogen or pores, so a deposited film may be denser or lighter. This composition may crystallise, unmix or lose nitrogen when it is really melted.", "check_against_measurements": {"summary": "This method's density was compared with 56 measurements on bulk silicate, aluminate and oxynitride glasses, of which 23 were new after the potential's last refit. It was 4% low on average and 11% low at worst, in the only glass with Ta, and a change between two glasses was off by 3.7% (root mean square). Only one glass had Ti, and every one with nitrogen also had Mg, Sr, Sc, Y or La. The number density is the same quantity over the known mean mass, so it has the same errors. No deposited film was compared, and nor was any gap, formation energy or coordination number.", "properties": {"density": {"bar": "met", "least_change_taken_as_resolved": "8%"}, "number density": {"bar": "met", "least_change_taken_as_resolved": "8%"}}}, "density_g_per_cm3": {"mean": 4.087, "standard_error": 0.019}, "atoms_per_nm3": {"mean": 73.154, "standard_error": 0.335}, "mean_coordination": {"mean": 4.56, "standard_error": 0.012}, "formation_energy_ev_per_atom": {"mean": -2.51, "standard_error": 0.012}, "r2scan_gap_ev": {"mean": 2.965, "standard_error": 0.141}, "hse06_gap_ev": {"mean": 3.904, "standard_error": 0.138}, "each_glass_density_g_per_cm3": [4.127, 4.166, 3.925, 4.239, 3.98, 4.068, 4.073, 4.118, 4.137, 4.059, 4.137, 4.127, 3.996, 4.059, 4.124, 4.054], "neighbours": {"Sc": {"O": {"number": 4.357, "distance_angstrom": 2.167}, "N": {"number": 1.218, "distance_angstrom": 2.259}}, "Si": {"O": {"number": 2.771, "distance_angstrom": 1.639}, "N": {"number": 1.233, "distance_angstrom": 1.722}}, "Ta": {"O": {"number": 3.328, "distance_angstrom": 2.001}, "N": {"number": 1.863, "distance_angstrom": 2.015}}}, "small_cells": {"asked": 6, "relaxed": 6, "with_hse06": 6, "whose_relaxation_ended_early": 0, "with_crystalline_order": 0}, "run_times": ["a learned potential's quench at 7 K/ps in LAMMPS, 4 melts to a run, 4 runs (398 to 403 atoms): 4,230 to 4,466 s each on 4 vCPUs (AMD EPYC).", "a learned potential's quench of 6 small cells in LAMMPS (78 atoms): 223 s on 4 vCPUs (AMD EPYC).", "r²SCAN relaxation, 6 runs (78 to 81 atoms): 32 to 181 s each on 16 vCPUs (AMD EPYC, Intel Xeon).", "r²SCAN single point, 6 runs (78 to 81 atoms): 5 to 14 s each on 16 vCPUs (AMD EPYC, Intel Xeon).", "HSE06 single point, 6 runs (78 to 81 atoms): 14 to 49 s each on 16 vCPUs (AMD EPYC, Intel Xeon)."]}